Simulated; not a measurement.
{"formula": "SiC", "space_group": "F-43m", "property": "point defect", "of": {"defect": "Si on C's site"}, "method": {"name": "r²SCAN supercell at one k-point, searched from several starting structures in PBEsol, corrected for its size, and set against HSE06's band edges, with the energies of the states that are stable or nearly so from a larger supercell of 144 atoms", "program": "VASP 6.6.1, with our DFT code for the band edges and the permittivity, and pydefect 0.10.1 for the correction", "known_error": "This sort of defect wasn't checked systematically, but donors' levels deeper than 0.1 eV were 0.4 eV from measured ones on average, and anion vacancies' 0.6 eV; formation energies were 0.5 eV off for Schottky and Frenkel pairs, nearly all in halides, and a like calculation of neutral oxygen vacancies was 0.8 eV off; those tests had no larger supercell."}, "notes": ["An electron that might trap itself beside it wasn't sought. Only the nearest neighbours are listed, so longer bonds may be left out.", "The remaining notes are on the crystal's structure and ground state.", "The gap in r²SCAN is typically 20 to 30% too narrow, by our tests."], "caution": "Some of these results are doubtful; see the notes after them.", "structure": {"cell": {"a": 4.356}, "sites": [["Si", "4a", 0, 0, 0], ["C", "4c", 0.25, 0.25, 0.25]], "relaxed_in": "r²SCAN", "starting_structure": "a measured one from the Crystallography Open Database"}, "values": {"host_band_gap_eV": 2.23, "stable_charges": [1, 0], "transition_levels": [{"charges": "+1/0", "above_valence_band_eV": 0.58, "below_conduction_band_eV": 1.65}], "formation_energy_with_fermi_level_at_valence_band_top_eV": {"+1": 3.12, "0": 3.71}, "formation_energy_with_fermi_level_in_mid_gap_eV": 3.71, "growth_for_these_energies": {"favours_the_defect": "most", "chemical_potentials_from_elements_at_0_K_eV": {"Si": 0.0, "C": -0.6}, "in_equilibrium_with": ["elemental Si"]}, "opposite_growth": {"chemical_potentials_from_elements_at_0_K_eV": {"Si": -0.6, "C": 0.0}, "in_equilibrium_with": ["elemental C"], "adds_to_formation_energy_eV": 1.2}, "unpaired_electrons": {"+1": 1, "0": 0}, "capture_of_a_carrier": {"charge_before": 1, "captures": "electron", "zero_phonon_line_eV": 1.65, "relaxation_energy_eV": 0.28, "mean_phonon_energy_meV": 87, "huang_rhys_factor": 3.2, "classical_barrier_to_nonradiative_capture_eV": 1.7, "emission_peak_if_radiative_eV": 1.37, "emission_width_at_300_K_eV": 0.38}}, "ground_state": {"method": "r²SCAN", "program": "our DFT code", "energy_above_hull_meV_per_atom": 0, "magnetic_order": "none"}, "notes_on_the_results": {"notes": ["Charges from +4 to −2 were calculated, in a supercell of 72 atoms whose images lie 9.7 Å apart. There, at one mean-value k-point, away from Γ, VASP relaxed 20 defect structures with PBEsol, and then, with r²SCAN, the best at each charge that the defect held. A relaxation stops, often at its first step in the second functional, once it is predicted to gain under 4 meV more in the first or 8 meV in the second, and that gain is counted. One that runs out of steps may have up to 50 meV left. The size correction (after Kumagai and Oba) uses a static permittivity of 9.8.", "Aligned by the mean electrostatic potential, HSE06's valence-band top lies 0.50 eV below r²SCAN's, and its conduction-band bottom 0.01 eV above r²SCAN's, whose gap is 1.72 eV with the supercell's settings. Unless it is said below, a deep level stays put while those edges move, so its depth changes by that edge's shift.", "With r²SCAN, VASP also relaxed the states that are stable or nearly so in a larger supercell, of 144 atoms whose images lie 12.7 Å apart, and corrected them likewise. That changed their energies by −0.02 eV at +1, −0.01 eV at +1 with the hole trapped and −0.06 eV at 0. The results include those changes, while the structures, the relaxation that follows a capture and any other state's energy are the first cell's. Counting from the valence-band top, the first cell alone gave (+1/0) at 0.63 eV.", "At a charge of 0, it has 4 Si at 2.13 Å, where C had 4 Si at 1.89 Å. At a charge of +1, with one unpaired electron, it has 4 Si at 2.16 to 2.22 Å, where C had 4 Si at 1.89 Å.", "At a charge of +1 the defect can capture an electron from the conduction-band bottom, which frees 1.65 eV. The atoms then move, by 0.6 amu^½ Å in mass-weighted distance, and give 0.28 eV to phonons, so the emission peaks at 1.37 eV. Of that relaxation, 0.10 eV is the correction for the cell's size, mostly for the ions' polarisation beyond it. The motion and its forces are only those within the cell. By the forces that set off that motion, the phonons' mean energy is 87 meV, and so the Huang–Rhys factor is 3.2. That makes the band 0.36 eV wide at half its height in the cold, and 0.38 eV at 300 K. The two states' parabolas cross 1.7 eV up, which is the classical barrier to capture without light. Any error in HSE06's gap passes into these energies. Stiff modes rule the phonons' mean energy, so the Huang–Rhys factor is a lower bound. In our tests in GaN, this method's emission peaks were 0.15 to 0.9 eV too low.", "These numbers aren't settled, and are only for information. With the Fermi level at the valence-band top, the formation energy came out at 4.77 eV at a charge of +3 and 3.53 eV at +2.", "With the Fermi level at the valence-band top, the formation energy is 5.05 eV at a charge of +4. By these runs that charge is never stable, and in a larger cell the defect may not keep it.", "The remaining notes are on the crystal's structure and ground state.", "One structure of this formula that might lie lower, SiC (space group R3m, with 98 atoms in its primitive cell), went uncalculated, so the energy above the hull may be too low."]}, "run_times": {"this_property": ["Our DFT code, r²SCAN single point (2 atoms, 432 k-points): 3 s on 4 vCPUs (AMD EPYC).", "Our DFT code, HSE06 single point with band energies (2 atoms, 432 k-points, bands at 1 k-point): 4 s on 16 vCPUs (AMD EPYC).", "Our DFT code, r²SCAN single point with band energies (2 atoms, 10×10×10 k-mesh, bands at 4 k-points): 3 s on 4 vCPUs (AMD EPYC).", "Our DFT code, r²SCAN DFPT Γ-point phonons, permittivity and Born charges with their ground state (2 atoms, 432 k-points, 432-point k-mesh for the density and further k-points of its own for the field's response): 5 s on 4 vCPUs (AMD EPYC).", "pydefect, finite-size charge corrections, 29 runs: 2 to 4 s each on 4 vCPUs, summing to 83 s.", "Its runs, timed or not, include those on the perfect crystal, and any on an element, but not those behind its hull of competing phases."]}}